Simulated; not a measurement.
{"formula": "Zr2ON2", "space_group": "Cc", "property": "band gap", "method": {"name": "HSE06, without phonons or spin–orbit coupling, but for the values that name the coupling", "program": "dft", "known_error": "In our tests on 150 semiconductors to which it gave 1 to 4 eV, HSE06 missed the measured gap by 0.3 eV on average, and was up to about 1 eV too narrow in ionic ones."}, "notes": ["HSE06's band edges were sought on its k-mesh, at points where the ground state's bands lie at or near their edges, and where its own levels pointed to a narrower gap. So a place that symmetry doesn't fix is usually taken from those bands, and is only rough.", "Coordinates of k are in the reciprocal axes of the conventional cell."], "values": {"band_gap_eV": 3.15, "gap_type": "indirect, but nearly direct", "valence_top_at": "near k = (0.69, 0.26, −0.19)", "conduction_bottom_at": "near k = (0.77, 0.32, −0.2)", "least_direct_gap_eV": 3.17, "least_direct_gap_at": "near k = (0.76, 0.29, −0.21)", "band_gap_with_spin_orbit_eV": 3.14}, "structure": {"cell": {"a": 9.452, "b": 5.573, "c": 5.867, "beta": 123.4}, "sites": [["Zr", "4a", 0, 0.2325, 0], ["Zr", "4a", 0.2101, 0.2613, 0.6497], ["O", "4a", 0.4452, 0.0958, 0.8382], ["N", "4a", 0.0924, 0.047, 0.8098], ["N", "4a", 0.2431, 0.3999, 0.3275]], "relaxed_in": "r²SCAN", "starting_structure": "a calculated one from the Materials Project"}, "ground_state": {"method": "r²SCAN", "program": "dft", "energy_above_hull_meV_per_atom": 84, "band_gap_eV": 2.42, "magnetic_order": "none"}, "notes_on_the_results": {"notes": ["At their nearest, the two edges' k-points lie 0.09 Å⁻¹ apart.", "The gap with spin–orbit coupling is HSE06's, less the 0.01 eV that the coupling takes from the gap in r²SCAN on this structure.", "The remaining notes are on the crystal's structure and ground state.", "The crystal lies 84 meV per atom above another structure of this formula, one from the Materials Project in space group P1."]}, "run_times": {"this_property": ["HSE06 single point with band energies (10 atoms, 75 k-points, bands at 11 k-points): 14 s on 16 vCPUs (AMD EPYC).", "r²SCAN+SOC single point with band energies (10 atoms, 72 k-points, with a search for the band edges over many further k-points): 27 s on 16 vCPUs (Intel Xeon).", "Together these used 11 vCPU-minutes.", "Of these, the runs added for a study of the band edges with spin–orbit coupling (methods run: r²SCAN+SOC) used 7.2 vCPU-minutes.", "A calculation may also rest on runs that weren't added for it."]}}